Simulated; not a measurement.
{"formula": "NdMnB4", "space_group": "Pbam", "property": "surface energy and work function", "of": {"face": "(1 0 0)", "terminations": ["B (out of NdMnB), with B at 0.48 Å, NdMn (out of NdMnB) at 1.40 Å and B at 1.50 Å beneath it as cut", "B (out of NdMnB), with B at 0.47 Å, NdMn (out of NdMnB) at 1.40 Å and B at 1.50 Å beneath it as cut"]}, "method": {"name": "r²SCAN on a slab", "program": "our DFT code", "known_error": "In our r²SCAN tests on four faces of Fe and Ni, work functions were 0.25 to 1.0 eV too low, and Fe's mean surface energy matched measurement; other magnets' are untested."}, "notes": ["The slab was started in the crystal's magnetic order, and no other was tried at the face.", "The surface stress is rough: in our test on one face of a metal, it went from 0.8 to 1.9 N/m with the mesh and the thickness.", "The moments are sizes, for each element's outermost atoms, however deep those lie. Each is within a sphere whose radius is about 0.4 of its atom's shortest bond, so a change in that bond at the face changes the value by that alone.", "The cut isn't flat, but goes round some atoms.", "The cut breaks 48.1 Nd–B (2.69 to 2.81 Å), 14.4 Nd–Mn (3.09 to 3.16 Å), 9.6 B–B (1.87 to 1.94 Å) and 4.8 Nd–Nd (3.80 to 3.83 Å) bonds per nm², for the two new faces together.", "The slab's two sides differ, so its energy and stress are their means, and any pair of numbers is in the order of the terminations.", "The slab is bare and stoichiometric. A learned potential (PET-OMat) chose its cut and starting positions, from which r²SCAN relaxed it, with its middle held. A reconstruction may have been missed, and no other thickness was tried.", "The remaining notes are on the crystal's structure and ground state.", "Nd is calculated as trivalent, with its 4f electrons held in the core, so their moment and levels are left out. Its PAW file is pslibrary's, regenerated with an added f projector that was set by agreement with VASP.", "r²SCAN can give a metal moments that are too large, or that the real one lacks, and can choose the wrong order."], "caution": "The crystal's structure or ground state is in some doubt; see the notes after the results.", "structure": {"cell": {"a": 6.058, "b": 11.755, "c": 3.536}, "sites": [["Nd", "4g", 0.1253, 0.1513, 0], ["Mn", "4g", 0.1314, 0.4147, 0], ["B", "4h", 0.0222, 0.688, 0.5], ["B", "4h", 0.111, 0.5455, 0.5], ["B", "4h", 0.1411, 0.9669, 0.5], ["B", "4h", 0.2198, 0.8168, 0.5]], "relaxed_in": "r²SCAN", "starting_structure": "a calculated one from the Materials Project", "slab": {"atoms": 96, "thickness_A": 12.1, "surface_cell": {"a": 3.54, "b": 23.51, "gamma": 90.0}}}, "values": {"mean_surface_energy_J_per_m2": 2.52, "work_function_eV": [4.02, 4.02], "mean_tensile_surface_stress_averaged_over_directions_N_per_m": 1.3, "outer_atoms_move_out_from_slab_middle_A": [{"B": -0.41}, {"B": -0.4}], "moment_within_spheres_of_topmost_atoms_μB": [{"Mn": 2.29}, {"Mn": 2.04}], "their_moment_within_spheres_in_the_crystal_μB": [{"Mn": 2.55}, {"Mn": 2.49}]}, "ground_state": {"method": "r²SCAN", "program": "our DFT code", "energy_above_hull_meV_per_atom": 36, "magnetic_order_without_4f_moments": "antiferromagnetic"}, "notes_on_the_results": {"notes": ["The remaining notes are on the crystal's structure and ground state.", "Learned potentials relaxed some other structures of this formula and put them higher, and DFT didn't calculate them, so one may still be lower."]}, "run_times": {"this_property": ["The learned potential PET-OMat, first guess at the structure, which DFT may not use (48 atoms): 8 s on 4 vCPUs (AMD EPYC).", "The learned potential PET-OMat, screening and relaxations of candidate slabs, 4 runs: from 99 s (at most 96 atoms, 1 face) to 6.6 min (at most 200 atoms, 8 faces) on 16 vCPUs (AMD EPYC), summing to 15 min.", "Our DFT code, r²SCAN relaxation in a fixed cell, 3 runs (spin-polarised, cell with vacuum): from 1.8 min (48 atoms, 33 k-points, 5 steps) to 7.1 min (96 atoms, 22 k-points, 5 steps) on 16 vCPUs (AMD EPYC), summing to 11 min.", "Our DFT code, r²SCAN single point, 6 runs (spin-polarised): from 76 s (48 atoms, 480 k-points) to 7.3 min (96 atoms, 48 k-points, cell with vacuum) on 16 vCPUs (AMD EPYC), summing to 18 min.", "Together these used 12 vCPU-hours.", "These runs were for 3 cuts of its faces together."]}}